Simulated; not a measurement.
{"formula": "Cu2InAlSe4", "space_group": "I-42m", "property": "point defect", "of": {"defect": "Si on Al's site"}, "method": {"name": "r²SCAN supercell at one k-point, searched from several starting structures in PBEsol, corrected for its size, and set against HSE06's band edges", "program": "VASP 6.6.1, with our DFT code for the band edges and the permittivity, and pydefect 0.10.1 for the correction"}, "notes": ["Only the nearest neighbours are listed, so longer bonds may be left out.", "The remaining notes are on the crystal's structure and ground state.", "r²SCAN puts Cu's and Ag's filled d levels too high, so such a compound's gap is typically 0.6 to 1.1 eV too narrow, and can close."], "caution": "Some of these results are doubtful; see the notes after them.", "values": {"host_band_gap_eV": 1.18, "stable_charges": [1, 0], "transition_levels": [{"charges": "+1/0", "above_valence_band_eV": 1.16, "below_conduction_band_eV": 0.02, "kind": "shallow donor"}], "formation_energy_with_fermi_level_at_valence_band_top_eV": {"+1": -0.22, "0": 0.94}, "formation_energy_with_fermi_level_in_mid_gap_eV": 0.37, "growth_for_these_energies": {"favours_the_defect": "most", "chemical_potentials_from_elements_at_0_K_eV": {"Si": -0.3, "Al": -1.74}, "in_equilibrium_with": ["the phases into which the crystal would decompose, in its place", "solid CuAlSe₂ from the Materials Project", "solid CuInSe₂ from the Materials Project", "solid Cu₄Si from our own calculations", "solid Cu₃SiSe₄ from OQMD", "solid CuInSiSe₄ (structure by analogy)"]}}, "structure": {"cell": {"a": 5.694, "c": 11.354}, "sites": [["Cu", "4d", 0, 0.5, 0.25], ["In", "2a", 0, 0, 0], ["Al", "2b", 0, 0, 0.5], ["Se", "8i", 0.2341, 0.2341, 0.3673]], "relaxed_in": "r²SCAN", "starting_structure": "a calculated one from the Alexandria database"}, "ground_state": {"method": "r²SCAN", "program": "our DFT code", "energy_above_hull_meV_per_atom": 5, "magnetic_order": "none"}, "notes_on_the_results": {"notes": ["Charges from +1 to −1 were calculated, in a supercell of 48 atoms whose images lie 10.6 Å apart. There, at one mean-value k-point, away from Γ, VASP relaxed ten defect structures with PBEsol, and then, with r²SCAN, the best at each charge that the defect held. A relaxation stops, often at its first step in the second functional, once it is predicted to gain under 4 meV more in the first or 8 meV in the second, and that gain is counted. One that runs out of steps may have up to 50 meV left. The size correction (after Kumagai and Oba) uses a static permittivity of 9.9 to 10.8 by axis, from our DFT code's perturbation theory with r²SCAN. That functional gives this crystal a direct gap of only 0.43 eV, so the permittivity is a rough one, from a coarse k-mesh that avoids the points of high symmetry.", "Aligned by the mean electrostatic potential, HSE06's valence-band top lies 0.65 eV below r²SCAN's, and its conduction-band bottom 0.10 eV above r²SCAN's, whose gap is 0.44 eV with the supercell's settings. Unless it is said below, a deep level stays put while those edges move, so its depth changes by that edge's shift.", "The level (+1/0) is shallow: no deeper state of its electron was found by a search that began in PBEsol, and a hydrogen-like model with a calculated band mass of 0.12 free-electron masses binds it by roughly 0.015 eV.", "At a charge of +1, it has 4 Se at 2.34 Å, where Al had 4 Se at 2.41 Å.", "These energies put the crystal 5 meV per atom above its competing phases of other formulas, which is within the functional's error, so it is taken as level with them, which narrows the chemical potentials' range or fixes them.", "With the Fermi level at the valence-band top, the formation energy is 3.03 eV at a charge of −1. By these runs that charge is never stable, and in a larger cell the defect may not keep it.", "With the Fermi level less than 0.22 eV above the valence-band top its energy is below zero, so it would form until it had pushed the Fermi level back.", "Another form of this crystal is 1 meV per atom lower, so this one may be unstable to a distortion that this supercell can't hold."], "on_the_method": {"known_error": "Twenty donors' levels were 0.15 eV from measured ones on average, but the seven deeper than 0.1 eV were 0.4 off and the worst 1.4; formation energies were 0.5 eV off for Schottky and Frenkel pairs, nearly all in halides, and a like calculation of neutral oxygen vacancies was 0.8 eV off."}}, "run_times": {"this_property": ["Our DFT code, r²SCAN single point (8 atoms, 75 k-points): 9 s on 4 vCPUs (Intel Xeon).", "Our DFT code, HSE06 single point with band energies (8 atoms, 75 k-points, bands at 1 k-point): 45 s on 16 vCPUs (Intel Xeon).", "Our DFT code, r²SCAN single point with band energies (8 atoms, 5×5×5 k-mesh, bands at 4 k-points): 9 s on 4 vCPUs (Intel Xeon).", "Our DFT code, r²SCAN DFPT permittivity and Born charges with their ground state (8 atoms, 75 k-points): 17 min on 4 vCPUs (Intel Xeon).", "Our DFT code, r²SCAN DFPT Γ-point phonons with their ground state (8 atoms, 75 k-points): 16 min on 16 vCPUs (Intel Xeon).", "pydefect, finite-size charge corrections, 10 runs: 2 to 4 s each on 4 vCPUs (Intel Xeon), summing to 25 s.", "Its runs, timed or not, include those on the perfect crystal, and any on an element, but not those behind its hull of competing phases."]}}